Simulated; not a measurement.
{"formula": "Ba2AsAt", "space_group": "R-3m", "property": "spin–orbit splittings at the band edges", "method": {"name": "r²SCAN with spin–orbit coupling", "program": "dft", "known_error": "In our tests on 11 semiconductors with no atom heavier than tellurium, r²SCAN's split-off energies were typically 5% under the measured ones (in Carrier and Wei, arXiv:cond-mat/0403409), while its gaps are usually too narrow, and its spin splittings have had only one test against measurement (Sakano et al., arXiv:1205.3005)."}, "notes": ["The bands, and so the gap, were made self-consistent with spin–orbit coupling, with no atom moved.", "The crystal has an inversion, which with time reversal keeps every level twofold, so no band's spins are split.", "Coordinates of k are in the reciprocal axes of the conventional cell.", "The remaining notes are on the crystal's structure and ground state.", "Nearly all the compounds of At from which the hull is built are copies of like elements' compounds, so a missing competing phase is likelier than usual.", "Spin–orbit coupling, left out unless a result names it, is strong in At. In our r²SCAN tests it raised four astatides' formation energies by 0.2 eV per At atom, lowered KAtF₄'s by as much, and narrowed the astatides' gaps by up to 0.9 eV.", "The gap in r²SCAN+rVV10 is typically 20 to 30% too narrow, by our tests."], "values": {"r²SCAN_gap_without_the_coupling_eV": 1.51, "r²SCAN_gap_with_the_coupling_eV": 1.45, "valence_top_at": "zone-boundary point k = (0, 0.5, 1)", "conduction_bottom_at": "zone-boundary point k = (0, 0.5, 1)", "valence_spin_splitting_meV": 0, "valence_spin_splitting_coefficient_α_eV_Å": 0, "conduction_spin_splitting_meV": 0, "conduction_spin_splitting_coefficient_α_eV_Å": 0}, "structure": {"cell": {"a": 4.831, "c": 25.221}, "sites": [["Ba", "6c", 0, 0, 0.2666], ["As", "3a", 0, 0, 0], ["At", "3b", 0, 0, 0.5]], "relaxed_in": "r²SCAN+rVV10", "starting_structure": "a guess, made by putting other elements into another crystal's structure, with its cell estimated from like compounds, by learned potentials and a fit to DFT's volumes"}, "ground_state": {"method": "r²SCAN+rVV10", "program": "dft", "energy_above_hull_meV_per_atom": 0, "magnetic_order": "none"}, "notes_on_the_results": {"notes": ["Without the coupling, neither edge is a threefold level that lies clear of the other bands, so no split-off energy is given."]}, "run_times": {"this_property": ["r²SCAN single point, 2 runs (4 atoms): 5 s (64 k-points) and 10 s (256 k-points) on 4 vCPUs (Intel Xeon).", "r²SCAN single point with band energies, 2 runs (4 atoms, 64 k-points): 5 s (bands at 6 k-points) and 9 s (bands at 48 k-points) on 4 vCPUs (Intel Xeon).", "r²SCAN+SOC single point with band energies (4 atoms, 64 k-points, with a search for the band edges over many further k-points): 34 s on 16 vCPUs (Intel Xeon).", "Together these used 11 vCPU-minutes."]}}